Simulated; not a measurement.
{"formula": "ZnSe", "space_group": "R3m", "property": "band gap under pressure", "method": {"name": "r²SCAN, from cells of slightly less and more volume with the shape and atoms relaxed, at 0 K", "program": "dft", "known_error": "In our tests of r²SCAN on nine mostly stiff crystals without moments, the gap's dE/d ln V was on average 1.0 eV from the measured one and its dE/dP 7 meV per GPa, though a soft crystal's error per GPa can be many times that."}, "notes": ["The remaining notes are on the crystal's structure and ground state.", "The gap in r²SCAN is typically 20 to 30% too narrow, by our tests."], "structure": {"cell": {"a": 4.001, "c": 49.239}, "sites": [["Zn", "3a", 0, 0, 0], ["Zn", "3a", 0, 0, 0.1334], ["Zn", "3a", 0, 0, 0.2668], ["Zn", "3a", 0, 0, 0.4001], ["Zn", "3a", 0, 0, 0.5335], ["Se", "3a", 0, 0, 0.0499], ["Se", "3a", 0, 0, 0.1833], ["Se", "3a", 0, 0, 0.3166], ["Se", "3a", 0, 0, 0.45], ["Se", "3a", 0, 0, 0.5834]], "relaxed_in": "r²SCAN", "starting_structure": "a calculated one from the Alexandria database"}, "values": {"gap_slope_with_pressure_meV_per_GPa": 66.1, "gap_slope_with_log_volume_eV": -4.3, "least_direct_gap_slope_with_log_volume_eV": -4.3, "hydrostatic_bulk_modulus_GPa": 65.0}, "measured": ["Measured on ZnSe (zincblende, F-43m): bulk modulus 62.4 GPa.", "Measured on ZnSe (F-43m): bulk modulus 62.4 GPa.", "Measured on ZnSe (F-43m): bulk modulus 59.5 GPa.", "Measured on ZnSe (zincblende, F-43m): pressure slope of the gap 70 meV/GPa.", "Measured on ZnSe (F-43m): pressure slope of the gap 71.7 meV/GPa (direct gap, linear coefficient of quadratic fit)."], "ground_state": {"method": "r²SCAN", "program": "dft", "energy_above_hull_meV_per_atom": 0, "band_gap_eV": 1.91, "magnetic_order": "none"}, "notes_on_the_results": {"notes": ["With 2% less and more volume (steps of 0.02 in ln V), and the shape and atoms relaxed, the pressure changes by +1.36 and −1.24 GPa, which is a bulk modulus of 65.0 GPa. Each 1% of volume changes a by 0.34% and c by 0.31%.", "The r²SCAN gap changes by +87 meV when squeezed and by −85 meV when stretched, so dE/d ln V is −4.30 eV and dE/dP is 66.1 meV per GPa.", "The gap stays direct, so the least direct gap has nearly the same slope."]}, "run_times": {"this_property": ["r²SCAN relaxation in a fixed cell, 5 runs (10 atoms, 196 k-points): from 6 s (1 step) to 15 s (3 steps) on 16 vCPUs, summing to 50 s.", "r²SCAN single point with band energies, 3 runs (10 atoms, 49 k-points, bands at 19 k-points): 10 to 12 s each on 4 vCPUs (AMD EPYC), summing to 33 s.", "Together these used 16 vCPU-minutes."]}}